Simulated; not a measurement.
{"formula": "AgMnO4", "space_group": "P2_1/c", "property": "Seebeck coefficient against doping and temperature", "of": {"carriers": "holes"}, "method": {"name": "Boltzmann equation at a constant relaxation time, on r²SCAN's bands with spin–orbit coupling", "program": "The DFT code and BoltzTraP2 26.3.1", "known_error": "In our tests on 18 doped crystals with gaps under 1 eV in r²SCAN, it missed 76 measured coefficients by 24 μV/K in the median, and nine in ten by under 100. Our checks add no k-points between the lines that a note describes, so a value can occasionally be off by several times what they show, above all where many bands cross near an edge, as in a supercell."}, "notes": ["The undoped values hang on the gap, and the coefficient above all on the assumption that electrons and holes have the same relaxation time. At 300 K they hold only for a perfect crystal, since a real one's defects can outnumber so few carriers.", "Each mass is that of one parabolic band with as many holes and the same conductivity or Seebeck coefficient. Those are of the holes alone, and count the undoped crystal's own among them.", "The values without an axis are for grains of all orientations side by side. In so low a symmetry the axes are the conductivity's principal ones, which are found anew at each doping and temperature.", "While one sign of carrier conducts, the coefficient depends on how the relaxation time changes with energy, and not on its length. The second set of values has scattering in proportion to the density of states, which in doped crystals missed measurements by more, nearly always falling short, and sometimes had the wrong sign.", "The highest power factor is sought among the dopings of 10¹⁷ to 10²¹ per cm³ that give the coefficient the carriers' own sign, and leave the Fermi level within 0.5 eV of the gap.", "Doping only moves the Fermi level in the static crystal's bands, which is crude at 10²¹ per cm³. Phonon drag and polarons are left out, and whether the crystal can be so doped or so heated isn't calculated.", "The remaining notes are on the crystal's structure and ground state.", "r²SCAN puts Cu's and Ag's filled d levels too high, so such a compound's gap is typically 0.8 to 1.5 eV too narrow, and can close."], "caution": "Some of these results are doubtful; see the notes after them.", "values": {"net_doping_per_cm3": [1e+18, 1e+19, 1e+20, 1e+21], "seebeck_coefficient_microvolt_per_K": {"300 K": [648, 450, 254, 80], "600 K": [508, 519, 326, 137], "900 K": [135, 262, 356, 174]}, "seebeck_coefficient_with_scattering_by_density_of_states_microvolt_per_K": {"300 K": [606, 408, 215, 40], "600 K": [521, 476, 281, 90], "900 K": [215, 303, 317, 131]}, "seebeck_coefficient_by_axis_microvolt_per_K": {"best conducting": {"300 K": [648, 449, 253, 77], "600 K": [530, 515, 320, 130], "900 K": [165, 282, 350, 167]}, "second": {"300 K": [640, 442, 246, 65], "600 K": [402, 506, 314, 126], "900 K": [2, 152, 340, 166]}, "third": {"300 K": [672, 474, 282, 126], "600 K": [604, 575, 381, 190], "900 K": [257, 363, 406, 216]}}, "conductivity_over_relaxation_time_1e18_per_ohm_m_s": {"300 K": [0.015, 0.15, 1.4, 12], "600 K": [0.016, 0.11, 1.1, 9.0], "900 K": [0.17, 0.2, 0.82, 7.0]}, "conductivity_over_relaxation_time_by_axis_1e18_per_ohm_m_s": {"best conducting": {"300 K": [0.031, 0.31, 3.0, 24], "600 K": [0.032, 0.23, 2.2, 18], "900 K": [0.32, 0.38, 1.6, 14]}, "second": {"300 K": [0.01, 0.1, 1.0, 7.5], "600 K": [0.011, 0.072, 0.7, 5.5], "900 K": [0.13, 0.14, 0.51, 4.2]}, "third": {"300 K": [0.0033, 0.033, 0.32, 3.5], "600 K": [0.0049, 0.035, 0.35, 3.5], "900 K": [0.06, 0.073, 0.33, 3.2]}}, "undoped_seebeck_coefficient_microvolt_per_K": {"300 K": 290, "600 K": 165, "900 K": 118}, "undoped_seebeck_coefficient_with_scattering_by_density_of_states_microvolt_per_K": {"300 K": 322, "600 K": 268, "900 K": 202}, "undoped_seebeck_coefficient_by_axis_microvolt_per_K": {"best conducting": {"300 K": 418, "600 K": 222, "900 K": 149}, "second": {"300 K": null, "600 K": -23, "900 K": -16}, "third": {"300 K": 223, "600 K": 314, "900 K": 241}}, "undoped_conductivity_over_relaxation_time_1e18_per_ohm_m_s": {"300 K": 4.3e-06, "600 K": 0.011, "900 K": 0.17}, "undoped_conductivity_over_relaxation_time_by_axis_1e18_per_ohm_m_s": {"best conducting": {"300 K": 8.2e-06, "600 K": 0.021, "900 K": 0.32}, "second": {"300 K": 3.6e-06, "600 K": 0.0088, "900 K": 0.13}, "third": {"300 K": 1e-06, "600 K": 0.0031, "900 K": 0.059}}, "undoped_carriers_of_each_sign_per_cm3": {"300 K": 180000000000000.0, "600 K": 6.1e+17, "900 K": 1.3e+19}, "fermi_level_below_the_valence_band_top_eV": {"300 K": [-0.13, -0.07, -0.01, 0.09], "600 K": [-0.31, -0.21, -0.08, 0.06], "900 K": [-0.34, -0.32, -0.18, 0.01]}, "conductivity_mass_in_electron_masses": {"300 K": [1.9, 1.9, 1.9, 2.4], "600 K": [2.6, 2.6, 2.6, 3.1], "900 K": [3.5, 3.5, 3.5, 4.1]}, "seebeck_mass_in_electron_masses": {"300 K": [3.3, 3.3, 3.2, 2.8], "600 K": [2.9, 2.9, 2.9, 2.7], "900 K": [2.7, 2.7, 2.7, 2.5]}, "highest_power_factor_over_relaxation_time_1e10_W_per_m_K2_s": {"300 K": 11, "600 K": 18, "900 K": 21}, "doping_at_that_power_factor_per_cm3": {"300 K": 3e+20, "600 K": 6e+20, "900 K": 9e+20}, "seebeck_coefficient_at_that_power_factor_microvolt_per_K": {"300 K": 166, "600 K": 182, "900 K": 187}, "gap_of_these_bands_eV": 0.71}, "structure": {"cell": {"a": 5.568, "b": 8.269, "c": 8.687, "beta": 126.11}, "sites": [["Ag", "4e", 0.0986, 0.0395, 0.343], ["Mn", "4e", 0.3915, 0.6884, 0.6532], ["O", "4e", 0.1973, 0.646, 0.0892], ["O", "4e", 0.23, 0.5612, 0.4826], ["O", "4e", 0.2818, 0.2264, 0.788], ["O", "4e", 0.4212, 0.6152, 0.8369]], "relaxed_in": "r²SCAN", "starting_structure": "a measured one from the Crystallography Open Database"}, "ground_state": {"method": "r²SCAN", "program": "dft", "energy_above_hull_meV_per_atom": 75, "magnetic_order": "none"}, "notes_on_the_results": {"notes": ["The undoped crystal's own electrons and holes change the coefficient by 10 μV/K or more up to 10¹⁸ per cm³ at 600 K and up to 10²⁰ at 900 K, and the second set's often at heavier doping and lower temperature too. Those values hang on the gap, and on giving electrons and holes the same relaxation time. r²SCAN usually makes a gap too narrow. HSE06 gives these bands a gap of 1.41 eV.", "The bands have a gap of 0.71 eV, against a gap of 0.73 eV without spin–orbit coupling.", "Within 0.3 eV of their top, the valence bands have maxima at the zone-boundary point k = (0.5, 0, −0.5) (one valley, shared by 2 bands) and at the zone-boundary point k = (0, 0.5, 0.5) (one valley, 0.25 eV lower). Here k is in the reciprocal axes of the conventional cell. Valleys with a barrier of under 15 meV between them count as one. Where two bands cross, the interpolation can make the crossing look like a valley.", "The sums count the calculated bands' states within 1.2 eV of the band edges, with BoltzTraP2's limit on the Fermi function's argument (fd._FD_XMAX) set to 60. For the second set, our script finds the mean squared velocity at each energy in bins of 0.005 meV, on up to eight randomly shifted k-meshes.", "BoltzTraP2 interpolated the bands from 497 k-points that symmetry leaves distinct, and misses further points near the edges by about 1 meV. The crystal's lattice planes lie up to 8.3 Å apart, so each k-point near a band edge was put on a line of 12 across the zone, at right angles to those planes. As a check, the sums were repeated with lines of half as many, and with a Fourier series that is smoother from one line to the next, each time with other random shifts. That changes the given tables of Seebeck coefficients and conductivities by 5% or less, with a coefficient's size taken as at least 86 μV/K and at most 500. Any that it changes by over 5%, or doesn't give, is null, as is an axis's coefficient wherever its conductivity is. So is any mass or power factor that rests on one, or itself changes by over 10%, or whose best doping isn't settled."]}, "run_times": {"this_property": ["r²SCAN+SOC single point with band energies, 2 runs (24 atoms, 60 k-points): 34 s (bands at 44 k-points) and 43 s (bands at 42 k-points) on 16 vCPUs (AMD EPYC).", "r²SCAN+SOC single point with band energies, 4 runs (24 atoms, 60 k-points): from 81 s to 2.5 min (both of those: bands at 114 k-points) on 16 vCPUs (Intel Xeon), summing to 7.7 min.", "BoltzTraP2, band interpolation and Boltzmann transport, 3 runs (24 atoms, 18 bands): from 12 s to 21 s (both of those: 497 irreducible k-points) on 4 vCPUs (AMD EPYC), summing to 53 s.", "BoltzTraP2, band interpolation and search for valleys (24 atoms, 18 bands, 160 irreducible k-points): 4 s on 4 vCPUs (AMD EPYC).", "Together these used 2.5 vCPU-hours."]}}